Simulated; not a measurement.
{"formula": "IrSb2", "space_group": "P2_1/c", "property": "self-trapping of a carrier as a small polaron", "of": {"carrier": "electron"}, "method": {"name": "r²SCAN supercell at one k-point, searched from several distortions in PBEsol, with the carrier's self-interaction avoided by taking its energy from an orbital of the distorted, neutral cell and its forces from a run with a twentieth of it", "program": "VASP 6.6.1, with our DFT code for the permittivities", "known_error": "In 34 cases in oxides and halides, of which only three were free holes, it agreed with measurement on whether a carrier traps itself."}, "notes": ["A starting distortion around a single atom was calculated for Ir, and for no other element.", "The values leave out spin–orbit coupling."], "caution": "The crystal's structure or ground state is in some doubt; see the notes after the results.", "structure": {"cell": {"a": 6.647, "b": 6.594, "c": 6.746, "beta": 114.76}, "sites": [["Ir", "4e", 0.2287, 0.0007, 0.21], ["Sb", "4e", 0.1555, 0.6372, 0.3225], ["Sb", "4e", 0.3505, 0.1338, 0.6223]], "relaxed_in": "r²SCAN", "starting_structure": "a calculated one from the Materials Project"}, "values": {"trapping_energy_eV": 0.0}, "ground_state": {"method": "r²SCAN", "program": "our DFT code", "energy_above_hull_meV_per_atom": 0, "magnetic_order": "none"}, "notes_on_the_results": {"notes": ["The supercell has 48 atoms, and its images lie 9.8 Å apart. In that cell, at one mean-value k-point, away from Γ, VASP relaxed three starting distortions with PBEsol, in which none bound the electron, and then the likeliest of them with r²SCAN. In r²SCAN, at that k-point, the undistorted cell's lowest empty orbital is 74% on Ir and 26% on Sb, counting only what lies within spheres about the atoms, which would miss much of it if it is s-like.", "No self-trapped electron was found. From the likeliest starting structure it spread too far to count as localised in both functionals, even when the forces that it exerts on the atoms were artificially increased. So the trapping energy is given as 0. A large polaron, wider than the cell, isn't ruled out.", "The remaining notes are on the crystal's structure and ground state.", "An estimate puts this formula's other structure higher. It rests on a stored DFT result in ABINIT's r²SCAN, shifted by a fit to the scale of our DFT code's r²SCAN. Only the shift depends on a structure that a learned potential relaxed.", "Without spin–orbit coupling, a narrow gap in r²SCAN of a compound of Sb, Te, Hg or Tl can be too wide as well as too narrow."]}, "run_times": {"this_property": ["Our DFT code, r²SCAN single point (12 atoms, 32 k-points): 9 s on 4 vCPUs (AMD EPYC).", "Our DFT code, r²SCAN DFPT Γ-point phonons, permittivity and Born charges with their ground state (12 atoms, 96 k-points, 288-point k-mesh for the density and further k-points of its own for the field's response): 4.4 min on 16 vCPUs (AMD EPYC)."]}}